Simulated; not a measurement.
{"formula": "NaHoNiWO6", "space_group": "P2_1", "property": "electric field gradients and quadrupole couplings", "method": {"name": "r²SCAN+U (U = 2.4 eV on Ni and 3 eV on W)", "program": "our DFT code", "known_error": "In our tests on 74 crystals, none a known magnet or with a U, 83 quadrupole couplings lay typically 10% from the measured ones, but small ones can be far off, and in four salts with nearly degenerate d orbitals Fe's Mössbauer splittings were mostly 1.6 to 3 times too large."}, "notes": ["The gradients are for atoms at rest. Vzz is the tensor's principal value of largest size. A coupling is the size of eQVzz/h, for the isotope's tabulated quadrupole moment Q (Stone, IAEA, INDC(NDS)-0833, 2021). A site's number counts its element's sites in the structure's order.", "Spin–orbit coupling is left out, which can move the gradients at and beside W. In our tests it moved some heavy elements' by next to nothing, and Bi's in Bi₂Se₃ by over half.", "The gradient at Ni is less sure than the known error says. In our repeats of gradients over 0.3 × 10²¹ V/m² that passed our other checks, our DFT code's and VASP's sizes differed by over a quarter at 17 of 48 sites of Ni and 12 of 44 of Ir, against 4% of all others.", "We haven't compared a gradient at W with measurement, so the known error doesn't cover it.", "The gradients are those of the magnetic state, whose order, uneven filling of the orbitals or slight distortion can give a site a gradient or an asymmetry that the structure's symmetry forbids. Where it makes a site's atoms differ, the largest is given. An NQR line leaves out the hyperfine field of that order, which would split it.", "Any hyperfine field from the 4f moments of Ho is left out.", "The remaining notes are on the crystal's structure and ground state.", "Ho is calculated as trivalent, with its 4f electrons held in the core, so their moment and levels are left out. Its PAW file is pslibrary's, regenerated with an added f projector that was set by agreement with VASP.", "In our tests on oxides of divalent Mn or Ni, the gap in r²SCAN with a U was mostly too narrow, by up to 1.8 eV.", "With spin–orbit coupling a gap in r²SCAN+U is usually too narrow, so it needn't be nearer the real one than the gap without.", "The ground state's values with spin–orbit coupling are our DFT code's without it, plus the changes that VASP finds in r²SCAN+U, since our DFT code can't add it with our PAW files that hold 4f electrons in the core.", "r²SCAN+U can choose the wrong magnetic order, or give one to a crystal that really has none."], "caution": "Some of these results are doubtful; see the notes after them.", "structure": {"cell": {"a": 5.298, "b": 5.492, "c": 7.731, "beta": 90.11}, "sites": [["Na", "2a", 0.2458, 0, 0.0016], ["Ho", "2a", 0.2659, 0.1056, 0.5007], ["Ni", "2a", 0.2498, 0.5445, 0.7497], ["W", "2a", 0.239, 0.5394, 0.2348], ["O", "2a", 0.0565, 0.2185, 0.779], ["O", "2a", 0.0762, 0.238, 0.2167], ["O", "2a", 0.1423, 0.5039, 0.4955], ["O", "2a", 0.3293, 0.5696, 0.0095], ["O", "2a", 0.4385, 0.8193, 0.3155], ["O", "2a", 0.4649, 0.845, 0.6854]], "relaxed_in": "r²SCAN+U (U = 2.4 eV on Ni and 3 eV on W)", "starting_structure": "a calculated one from the Open Quantum Materials Database"}, "values": {"sites": {"Na": {"Vzz_1e21_V_per_m2": -0.72, "asymmetry": 0.73, "Vzz_axis": "at 54° to its shortest bond (to O)", "isotope": "23Na", "quadrupole_coupling_size_MHz": 1.82, "highest_NQR_line_MHz": 0.988}, "Ho": {"Vzz_1e21_V_per_m2": null}, "Ni": {"Vzz_1e21_V_per_m2": -1.05, "asymmetry": 0.61, "isotope": "61Ni", "quadrupole_coupling_size_MHz": 4.1, "highest_NQR_line_MHz": 2.17}, "W": {"Vzz_1e21_V_per_m2": 6.34, "asymmetry": 0.81}, "O1": {"Vzz_1e21_V_per_m2": 2.61, "asymmetry": 0.18, "isotope": "17O", "quadrupole_coupling_size_MHz": 1.61, "highest_NQR_line_MHz": 0.481}, "O2": {"Vzz_1e21_V_per_m2": 3.64, "asymmetry": 0.38, "isotope": "17O", "quadrupole_coupling_size_MHz": 2.25, "highest_NQR_line_MHz": 0.657}, "O3": {"Vzz_1e21_V_per_m2": 4.2, "asymmetry": 0.24, "isotope": "17O", "quadrupole_coupling_size_MHz": 2.6, "highest_NQR_line_MHz": 0.771}, "O4": {"Vzz_1e21_V_per_m2": 2.37, "asymmetry": 0.22, "isotope": "17O", "quadrupole_coupling_size_MHz": 1.47, "highest_NQR_line_MHz": 0.436}, "O5": {"Vzz_1e21_V_per_m2": 4.12, "asymmetry": 0.28, "isotope": "17O", "quadrupole_coupling_size_MHz": 2.55, "highest_NQR_line_MHz": 0.753}, "O6": {"Vzz_1e21_V_per_m2": 4.7, "asymmetry": 0.27, "isotope": "17O", "quadrupole_coupling_size_MHz": 2.91, "highest_NQR_line_MHz": 0.86}}}, "ground_state": {"method": "r²SCAN+U", "program": "our DFT code", "energy_above_hull_meV_per_atom": 8, "magnetic_order_without_4f_moments": "antiferromagnetic"}, "notes_on_the_results": {"notes": ["In 10²¹ V/m², Vzz comes out as −12.1 (asymmetry 0.39) at Ho. That isn't given as a value, since the 4f electrons are frozen as a round shell, which leaves out their own gradient.", "Where the asymmetry is near 1, Vzz's sign and axis say little.", "The remaining notes are on the crystal's structure and ground state.", "The ground state's band edges weren't searched for again with spin–orbit coupling, so its gap with that may be too wide."]}, "run_times": {"this_property": ["Our DFT code, r²SCAN+U single point with electric field gradients (40 atoms, 96 k-points, spin-polarised): 1.7 min on 16 vCPUs (AMD EPYC)."]}}